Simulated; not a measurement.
{"formula": "MnRhGeO6", "space_group": "P4_2nm", "property": "Bader charges", "method": {"name": "r²SCAN+U (U = 1.7 eV on Mn), with Bader's analysis of the density", "program": "our DFT code", "known_error": "In our tests on over 100 crystals, our DFT code's and VASP's mean charges of an element differed by 0.01 e in the median, and by about 0.3 e at most, in perchlorates, where our DFT code's match a calculation with all the electrons."}, "notes": ["A Bader charge is not an oxidation state: in a salt it's usually smaller, and in an alloy it also counts how the atoms share the space.", "Our own script averages the atoms' charges, and gives any maximum of the density on a bond between two like atoms of a non-metal or metalloid to those atoms.", "The remaining notes are on the crystal's structure and ground state.", "r²SCAN+U can choose the wrong magnetic order, or give one to a crystal that really has none."], "caution": "The crystal's structure or ground state is in some doubt; see the notes after the results.", "values": {"mean_charges_e": {"Mn": 2.06, "Rh": 1.73, "Ge": 2.57, "O": -1.06}, "mean_basin_volumes_Å3": {"Mn": 6.7, "Rh": 10.5, "Ge": 6.0, "O": 10.7}}, "structure": {"cell": {"a": 4.432, "c": 8.874}, "sites": [["Mn", "2a", 0, 0, 0], ["Rh", "2a", 0, 0, 0.3325], ["Ge", "2a", 0, 0, 0.6649], ["O", "4c", 0.1894, 0.1894, 0.8312], ["O", "4c", 0.1971, 0.1971, 0.5055], ["O", "4c", 0.199, 0.199, 0.1593]], "relaxed_in": "r²SCAN+U (U = 1.7 eV on Mn)", "starting_structure": "a calculated one from the Alexandria database"}, "ground_state": {"method": "r²SCAN+U", "program": "our DFT code", "energy_above_hull_meV_per_atom": 37, "magnetic_order": "ferrimagnetic"}, "notes_on_the_results": {"notes": ["The remaining notes are on the crystal's structure and ground state.", "The crystal has moments on Rh, which has no U, and in our tests on such compounds so narrow a gap in r²SCAN+U was typically a seventh of HSE06's.", "The ground state leaves out spin–orbit coupling, which is strong on Rh, and can change or remove the moments, and with them the order and any gap."]}, "run_times": {"this_property": ["Our DFT code, r²SCAN+U single point with Bader charges (18 atoms, 288 k-points, spin-polarised): 38 s on 16 vCPUs (AMD EPYC)."]}}